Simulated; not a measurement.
{"formula": "Hf3Pd4Sb4", "space_group": "I-42m", "property": "refractive index and optical absorption", "method": {"name": "r²SCAN by independent particles, moved to HSE06's gap, without excitons, local fields, phonons or spin–orbit coupling", "program": "dft", "known_error": "In our tests on 54 crystals with direct gaps over 1.2 eV, it missed the refractive index measured below the gap by 3% on average, while Abbe numbers were about a quarter too high, and absorption near the edge was often only half the measured."}, "notes": ["If p, d or f levels of Sb form a band edge, spin–orbit coupling mixes them, which can brighten a weak or forbidden transition, though not one that parity forbids.", "The onsets share the error of HSE06's gap. In our tests on nine compounds of Pd, Pt or Ir without moments, none an oxide, fluoride or chloride, HSE06 missed the measured gap by 0.3 eV on average, either way.", "Coordinates of k are in the reciprocal axes of the conventional cell."], "caution": "Some of these results are doubtful; see the notes after them.", "structure": {"cell": {"a": 6.326, "c": 12.442}, "sites": [["Hf", "2a", 0, 0, 0], ["Hf", "4d", 0, 0.5, 0.25], ["Pd", "8i", 0.2393, 0.2393, 0.1292], ["Sb", "4c", 0, 0.5, 0], ["Sb", "4e", 0, 0, 0.2608]], "relaxed_in": "r²SCAN", "starting_structure": "a calculated one from the Open Quantum Materials Database"}, "values": {"refractive_index_at_long_wavelengths": 4.01, "electronic_permittivity": 16.1, "refractive_index_at_589_nm": 4.99, "refractive_index_at_589_nm_by_polarisation": {"across c": 4.88, "along c": 5.19}, "birefringence_at_long_wavelengths": 0.03, "birefringence_at_589_nm": 0.307, "abbe_number": null, "onset_of_direct_absorption_at_1_per_μm_eV": 1.42, "onset_above_band_gap_eV": 0.64, "onset_of_direct_absorption_at_10_per_μm_eV": 1.68, "direct_absorption_at_589_nm_per_μm": 33, "efficiency_of_an_ideal_solar_cell_0.5_μm_thick_by_direct_absorption_percent": 14.4}, "ground_state": {"method": "r²SCAN", "program": "dft", "energy_above_hull_meV_per_atom": 0, "magnetic_order": "none"}, "notes_on_the_results": {"notes": ["Every transition is moved up by 0.19 eV, which makes the least direct gap 1.30 eV, as in HSE06. The band gap in HSE06 is 0.78 eV, and without phonons nothing is absorbed between the two.", "The transition across r²SCAN's least direct gap, at a point near k = (0.12, 0.12, 0), is weak: its Kane energy 2|p|²/m is 0.08 eV, as a mean over polarisations (0.12 across c and 0.00 along c). The first transition at that point whose mean Kane energy is 1 eV or more lies 0.23 eV higher.", "The polarisations' onsets lie close together: their spread, from where one reaches 1 per μm to where all do, is 0.04 eV.", "Up to 8 eV, the mean ε₂, smoothed, has a peak of 23 at 2.6 eV.", "Light of 589 nm lies above the direct gap, so the index there is the real part of a complex one, which we haven't tested and which can change fast with the wavelength. The mean index doesn't rise from 656 nm to 486, where it is 5.21 and 4.56, so it has no Abbe number.", "Sunlight (AM1.5G) offers 56.1 mA/cm² above the band gap of 0.78 eV, of which a film 500 nm thick on a mirror, with no reflection at its front, absorbs 32.6 by direct transitions. With only the radiative loss of a perfect absorber with that gap, a film's efficiency would be 14.4%. With so indirect a gap a real film also absorbs with a phonon's help, as silicon does, and could be far more efficient.", "Spin–orbit coupling, which is left out, narrows the least direct gap by 0.06 eV, and may move the onsets by as much.", "The remaining notes are on the crystal's structure and ground state.", "Without spin–orbit coupling, a narrow gap in r²SCAN of a compound of Sb, Te, Hg or Tl can be too wide as well as too narrow."]}, "run_times": {"this_property": ["HSE06 single point with band energies (11 atoms, 75 k-points, bands at 8 k-points): 74 s on 16 vCPUs (AMD EPYC).", "r²SCAN single point with independent-particle optics, 2 runs (11 atoms, 147 k-points): 43 s (1 k-point for the optics, 52 empty bands) and 13 min (82 empty bands) on 4 vCPUs (AMD EPYC).", "Together these used 75 vCPU-minutes."]}}